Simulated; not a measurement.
{"formula": "Ga2Te5", "space_group": "I4/m", "property": "point defect", "of": {"defect": "Te vacancy", "site": ["Te", "2a", 0, 0, 0]}, "method": {"name": "DD-RSH-CAM supercell at one k-point, with the atoms held where r²SCAN+rVV10 left them after a search in PBEsol, and corrected for its size", "program": "VASP 6.6.1, with our DFT code for the band gap and the permittivities, and pydefect 0.10.1 for the correction", "known_error": "Seven anion vacancies' levels were 0.2 eV from measured ones on average."}, "notes": ["Charges from +2 to −2 were calculated, in a supercell of 56 atoms whose images lie 13.2 Å apart. There, at one mean-value k-point, away from Γ, VASP relaxed 17 defect structures with PBEsol, and then, with r²SCAN+rVV10, the best at each charge that the defect held. A relaxation stops, often at its first step in the second functional, once it is predicted to gain under 4 meV more in the first or 8 meV in the second, and that gain is counted. One that runs out of steps may have up to 50 meV left. The size correction (after Kumagai and Oba) uses a static permittivity of 13 to 27 by axis. Of two sites it is on the one that is lowest at a charge of 0, by 0.55 eV in PBEsol. Its other charges were started only there, and on another site its levels may differ.", "VASP then ran DD-RSH-CAM on four of the defect's structures and on the perfect cell, with the atoms held. Those are the states that were stable in r²SCAN or might become so, and the hybrid hasn't tested any other charge. The valence-band top is the perfect cell's highest level, moved by r²SCAN's step from its k-point to the true top, and the gap of 1.5 eV is DD-RSH-CAM's by our DFT code. These values leave out spin–orbit coupling, which narrows the ground state's gap by 0.05 eV. DD-RSH-CAM's share of exact exchange falls from 100% at short range to 8% at long range, which is the inverse of the crystal's electronic permittivity, and is half way between at 0.4 Å.", "Only the nearest neighbours are listed, so longer bonds may be left out.", "The remaining notes are on the crystal's structure and ground state.", "Without spin–orbit coupling, a narrow gap in r²SCAN+rVV10 of a compound of Sb, Te, Hg or Tl can be too wide as well as too narrow."], "caution": "Some of these results are doubtful; see the notes after them.", "structure": {"cell": {"a": 8.004, "c": 6.862}, "sites": [["Ga", "4d", 0, 0.5, 0.25], ["Te", "2a", 0, 0, 0], ["Te", "8h", 0.1855, 0.3303, 0]], "relaxed_in": "r²SCAN+rVV10", "starting_structure": "a calculated one from the Materials Project"}, "values": {"host_band_gap_eV": 1.55, "stable_charges": null, "transition_levels": [{"charges": "+1/0", "above_valence_band_eV": null, "below_conduction_band_eV": null}, {"charges": "0/-2", "above_valence_band_eV": null, "below_conduction_band_eV": null}]}, "ground_state": {"method": "r²SCAN+rVV10", "program": "our DFT code", "energy_above_hull_meV_per_atom": 0, "magnetic_order": "none"}, "notes_on_the_results": {"notes": ["A carrier is widely spread in the hybrid. In so small a cell its exchange with itself and the size correction then make its level too deep, so that isn't settled.", "As the Fermi level rises through the gap, the defect's charge seems to go from +1 to 0, then −2. (+1/0) isn't settled, and came out 0.08 eV above the valence-band top and 1.46 eV below the conduction-band bottom. (0/−2) isn't settled: at a charge of −1, its hole might trap itself in so polar a crystal, and no distortion that would trap it was calculated. Whatever that state's energy, the charges 0 and −2 cross 0.53 eV above the valence-band top and 1.02 eV below the conduction-band bottom. The charge of 0 may not be stable at all, since the state at a charge of −1 may lie lower.", "Counting from the valence-band top, the study from r²SCAN+rVV10's energies, in HSE06's gap of 1.5 eV, has (0/−2) unsettled at 0.42 eV. Not all of that study's levels are settled.", "At a charge of 0, one Te atom nearby moves 1.7 Å, to lie between two empty sites, and then has 2 Ga at 2.75 Å and 1 Te at 2.90 Å. At a charge of +1, with one unpaired electron and 47% of the atoms' spin on two Te, one Te atom nearby moves 1.6 Å, to lie between two empty sites, and then has 2 Ga at 2.75 Å and 1 Te at 2.90 Å. At a charge of −2, its 4 nearest Te (at first 3.03 Å away) move by under 0.05 Å on average.", "At a charge of +1 a carrier has a wide orbital, which in so small a cell gains up to 0.12 eV too much by exchange with itself, so it may be bound that much less.", "The study in r²SCAN has these doubts, which the hybrid hasn't tested. A separate search, for the crystal's doping limits, found this defect lower, with a formation energy at the valence-band top of 1.05 eV at a charge of +2 and 1.86 eV at −1, though perhaps on another site. So a stable charge or a level may be missing or wrong here.", "The remaining notes are on the crystal's structure and ground state.", "Only estimates put some other structures of this formula higher, so one may still be lower. They rest on stored DFT results in our DFT code's r²SCAN, shifted by a fit to the scale of our DFT code's r²SCAN+rVV10. Only the shift depends on structures that a learned potential relaxed."]}, "run_times": {"this_property": ["Our DFT code, r²SCAN DFPT permittivity and Born charges with their ground state (7 atoms, 96 k-points, 7×7×7 k-mesh for the density and further k-points of its own for the field's response): 41 s on 16 vCPUs (AMD EPYC).", "Our DFT code, RPA@r²SCAN dielectric matrix at one q-point with its ground state (7 atoms, 3 k-points, 917 empty bands, 150 eV screening cutoff): 13 s on 16 vCPUs (AMD EPYC).", "Our DFT code, DD-RSH-CAM single point (7 atoms, 4×4×4 k-mesh): 33 s on 16 vCPUs (AMD EPYC).", "Our DFT code, DD-RSH-CAM's screened stand-in single point with band energies (7 atoms, 4×4×4 k-mesh, bands at 4 k-points): 80 s on 16 vCPUs (AMD EPYC).", "Our DFT code, r²SCAN single point, 2 runs (7 atoms): 4 s (45 k-points) and 6 s (192 k-points) on 4 vCPUs (AMD EPYC).", "Our DFT code, r²SCAN single point with band energies, 3 runs (7 atoms): from 6 s (45 k-points, bands at 30 k-points) to 7 s (108 k-points, bands at 4 k-points) on 4 vCPUs (AMD EPYC), summing to 20 s.", "Our DFT code, HSE06 single point with band energies (7 atoms, 4×4×4 k-mesh, bands at 3 k-points): 37 s on 16 vCPUs (AMD EPYC).", "Our DFT code, r²SCAN DFPT Γ-point phonons, permittivity and Born charges with their ground state (7 atoms, 96 k-points, 7×7×7 k-mesh for the density and further k-points of its own for the field's response): 48 s on 16 vCPUs (AMD EPYC).", "pydefect, finite-size charge corrections, 19 runs: 2 to 3 s each on 4 vCPUs (AMD EPYC), summing to 40 s.", "Its runs, timed or not, include those on the perfect crystal, and the semilocal search for the defect's structures."]}}